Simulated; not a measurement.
{"formula": "Mg2MnTcN4", "space_group": "P2", "property": "effective masses", "method": {"name": "r²SCAN without spin–orbit coupling or phonons, as the bare bands' conductivity masses, averaged over each edge's carriers at 300 K", "program": "The DFT code and BoltzTraP2 26.3.1", "known_error": "We have no test on magnets, whose masses depend strongly on the functional."}, "notes": ["A carrier's mass is the harmonic mean over directions.", "The distance to the next band is the least at one k-point, among the states within 0.1 eV of the edge.", "A density-of-states mass is that of one band with both spins which would hold as many carriers.", "The moments are held in their order, which a real crystal may have lost at 300 K. Another order, even of nearly the same energy, can halve or double a heavy mass.", "Coordinates of k are in the reciprocal axes of the conventional cell.", "The remaining notes are on the crystal's structure and ground state.", "r²SCAN can choose the wrong magnetic order, or give one to a crystal that really has none."], "caution": "Some of these results are doubtful; see the notes after them.", "structure": {"cell": {"a": 5.188, "b": 5.874, "c": 5.268, "beta": 108.67}, "sites": [["Mg", "1a", 0, 0, 0], ["Mg", "1a", 0, 0.4886, 0], ["Mg", "1c", 0.5, 0.2428, 0], ["Mg", "1c", 0.5, 0.7442, 0], ["Mn", "1b", 0, 0.2438, 0.5], ["Mn", "1b", 0, 0.7361, 0.5], ["Tc", "1d", 0.5, 0.5215, 0.5], ["Tc", "1d", 0.5, 0.9711, 0.5], ["N", "2e", 0.2347, 0.7464, 0.2537], ["N", "2e", 0.2362, 0.4944, 0.7292], ["N", "2e", 0.2362, 0.9897, 0.7251], ["N", "2e", 0.2562, 0.2442, 0.2764]], "relaxed_in": "r²SCAN", "starting_structure": "a calculated one from the Alexandria database"}, "values": {"electron_mass_mₑ": 1.4, "electron_masses_by_direction_mₑ": {"along b": 0.94, "normal to the bc plane": 1.0, "along c": 5.4}, "electron_density_of_states_mass_mₑ": 2.8, "effective_density_of_conduction_states_at_300_K_per_cm3": 1.2e+20, "conduction_bottom_at": "Γ", "distance_to_the_next_conduction_band_of_its_spin_eV": 0.16, "distance_to_the_conduction_bottom_of_the_other_spin_eV": 0.0, "hole_mass_mₑ": 0.8, "hole_masses_by_direction_mₑ": {"at 2° from a": 0.41, "along b": 1.2, "at 2° from the normal to the ab plane": 1.8}, "hole_density_of_states_mass_mₑ": 0.94, "effective_density_of_valence_states_at_300_K_per_cm3": 2.3e+19, "valence_top_at": "zone-boundary point k = (0, 0.5, 0)", "distance_to_the_next_valence_band_of_its_spin_eV": 0.41, "distance_to_the_valence_top_of_the_other_spin_eV": 0.0}, "ground_state": {"method": "r²SCAN", "program": "dft", "energy_above_hull_meV_per_atom": 10, "magnetic_order": "ferrimagnetic"}, "notes_on_the_results": {"notes": ["HSE06 puts the conduction bottom at zone-boundary point k = (0.5, 0, −0.5), so the electrons' masses may differ from these.", "The gap of these bands, 0.54 eV, is well under HSE06's, 1.02, but HSE06 can overstate the gaps of such compounds, so either may be the nearer.", "The real crystal may be a metal, without these band edges.", "The remaining notes are on the crystal's structure and ground state.", "The crystal's relaxation began in space group P2/m with 8 atoms in the primitive cell, and didn't keep that symmetry.", "Without a U, the gap in r²SCAN of a compound with moments on an open d shell can be several times too narrow."]}, "run_times": {"this_property": ["r²SCAN single point with band energies, 5 runs (16 atoms, 280 k-points, spin-polarised): from 78 s (bands at 111 k-points) to 2.8 min (bands at 257 k-points) on 4 vCPUs (Intel Xeon), summing to 10 min.", "BoltzTraP2, band interpolation and Boltzmann transport (16 atoms, 8 bands, 613 irreducible k-points): 12 s on 4 vCPUs (AMD EPYC).", "Together these used 41 vCPU-minutes."]}}